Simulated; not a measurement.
{"formula": "BaAgP", "space_group": "P6_3/mmc", "property": "surface energy and band edges", "of": {"face": "(0 0 0 1)", "termination": "half a plane of Ba, with AgP at 2.22 Å beneath it as cut"}, "method": {"name": "r²SCAN+rVV10 on a slab, with HSE06 for the band edges that are marked so", "program": "dft", "known_error": "In our tests on ten faces, ionisation energies were on average 0.4 eV off in HSE06 and 0.8 in r²SCAN, and up to 1.1 and 1.7 too low (MgO), and seven faces' affinities 0.3 and 0.4 eV off on average, and up to 0.9 and 1.2; the surface energy is untested."}, "notes": ["The band edges given are the crystal's own.", "The surface stress is rough: in our test on one face of a metal, it went from 0.8 to 1.9 N/m with the mesh and the thickness.", "The cut leaves half of one plane on each side, and a face that ends in a whole plane can have very different values.", "The cut breaks 17.2 Ba–P (3.41 Å) bonds per nm², besides 17.2 Ba–Ag (3.41 Å) contacts, for the two new faces together.", "The slab is bare and stoichiometric. A learned potential (PET-OMat) chose its cut and starting positions, from which r²SCAN+rVV10 relaxed it, with its middle held. A reconstruction may have been missed."], "caution": "Some of these results are doubtful; see the notes after them.", "structure": {"cell": {"a": 4.482, "c": 8.865}, "sites": [["Ba", "2a", 0, 0, 0], ["Ag", "2c", "1/3", "2/3", 0.25], ["P", "2d", "1/3", "2/3", 0.75]], "relaxed_in": "r²SCAN+rVV10", "starting_structure": "a measured one from the Crystallography Open Database", "slab": {"atoms": 36, "thickness_A": 26.6, "surface_cell": {"a": 4.48, "b": 7.76, "gamma": 90.0}}}, "values": {"surface_energy_J_per_m2": 1.01, "ionisation_energy_eV": 1.4, "electron_affinity_eV": 1.01, "ionisation_energy_hse06_eV": 1.11, "electron_affinity_hse06_eV": 0.36, "work_function_eV": 1.59, "gap_at_face_eV": 0.0, "tensile_surface_stress_averaged_over_directions_N_per_m": 0.5, "outer_atoms_move_out_from_slab_middle_A": {"Ba": -0.36}}, "ground_state": {"method": "r²SCAN+rVV10", "program": "dft", "energy_above_hull_meV_per_atom": 0, "magnetic_order": "none"}, "notes_on_the_results": {"notes": ["Those differ slightly, which adds to the error of any difference between the runs, and can by itself fail a check.", "The ionisation energy lies outside the usual range, so it may be wrong.", "The face has states of its own at the Fermi level. Moments or a larger reconstruction could open a gap and lower the energy.", "In the slab's middle the Fermi level lies 0.2 eV under the crystal's gap. In a thick crystal, charge would pass between the face and the inside and bend the bands, so the ionisation energy and the affinity may be too low by about as much.", "HSE06 was run on a mesh that is coarse for a slab with no gap, so its band edges are less sure.", "HSE06 changes the step in potential across the face by 0.5 eV, far more than usual, so its band edges are less sure.", "The remaining notes are on the crystal's structure and ground state.", "In r²SCAN+rVV10, a gap as narrow as this crystal's is often half the real one, or less."]}, "run_times": {"this_property": ["The learned potential PET-OMat, first guess at the structure, which DFT may not use (6 atoms): 7 s on 4 vCPUs (Intel Xeon).", "The learned potential PET-OMat, screening and relaxations of candidate slabs, 3 runs (at most 128 atoms): from 19 s (1 face) to 4.2 min (13 faces) on 16 vCPUs (AMD EPYC), summing to 5.2 min.", "r²SCAN+rVV10 relaxation in a fixed cell, 7 runs (cell with vacuum): from 15 s (24 atoms, 15 k-points, 5 steps) to 2.4 min (72 atoms, 9 k-points, 4 steps) on 16 vCPUs, summing to 6.4 min.", "r²SCAN+rVV10 single point, 7 runs: from 15 s (48 atoms, 4 k-points, cell with vacuum) to 83 s (72 atoms, 12 k-points, cell with vacuum) on 16 vCPUs (Intel Xeon), summing to 4.0 min.", "r²SCAN+rVV10 single point, 2 runs: 21 s (6 atoms, 252 k-points) and 29 s (12 atoms, 120 k-points) on 4 vCPUs (Intel Xeon).", "r²SCAN+rVV10 single point with band energies, 2 runs (cell with vacuum): 95 s (42 atoms, 21 k-points, bands at 21 k-points) and 2.1 min (72 atoms, 12 k-points, bands at 17 k-points) on 16 vCPUs (Intel Xeon).", "r²SCAN+rVV10 single point with band energies, 2 runs (6 atoms, bands at 1 k-point): 5 s (108 k-points) and 6 s (196 k-points) on 4 vCPUs (Intel Xeon).", "HSE06 single point, 3 runs: from 10 s (6 atoms, 108 k-points) to 2.7 min (48 atoms, 4 k-points, cell with vacuum) on 16 vCPUs (Intel Xeon), summing to 5.4 min.", "r²SCAN+rVV10 single point, 3 runs (cell with vacuum): from 31 s (24 atoms, 15 k-points) to 3.3 min (36 atoms, 91 k-points) on 16 vCPUs (Intel Xeon), summing to 5.4 min.", "HSE06 single point (24 atoms, 15 k-points, cell with vacuum): 11 min on 16 vCPUs (Intel Xeon).", "Together these used 11 vCPU-hours.", "These runs were for 3 cuts of its faces together."]}}